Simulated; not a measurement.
{"formula": "C9H16O5S", "space_group": "P2_1", "property": "spin–orbit splittings at the band edges", "method": {"name": "r²SCAN with spin–orbit coupling", "program": "dft", "known_error": "In our tests on 11 semiconductors with no atom heavier than tellurium, r²SCAN's split-off energies were typically 5% under the measured ones (in Carrier and Wei, arXiv:cond-mat/0403409), while its gaps are usually too narrow, and its spin splittings have had only one test against measurement (Sakano et al., arXiv:1205.3005)."}, "notes": ["The bands, and so the gap, were made self-consistent with spin–orbit coupling, with no atom moved.", "Coordinates of k are in the reciprocal axes of the conventional cell.", "The remaining notes are on the crystal's structure and ground state.", "In a crystal of molecules, the gap in r²SCAN+rVV10 was typically 35 to 45% narrower than by G₀W₀ in our tests."], "values": {"r²SCAN_gap_without_the_coupling_eV": 5.31, "r²SCAN_gap_with_the_coupling_eV": 5.31, "valence_top_at": "Γ", "conduction_bottom_at": "zone-boundary point k = (0, 0, 0.5)", "valence_spin_splitting_meV": 0, "valence_spin_splitting_coefficient_α_eV_Å": "under 0.05", "conduction_spin_splitting_meV": 0, "conduction_spin_splitting_coefficient_α_eV_Å": "under 0.05"}, "structure": {"cell": {"a": 8.876, "b": 5.759, "c": 10.423, "beta": 106.34}, "sites": [["C", "2a", 0.0793, 0.016, 0.2712], ["C", "2a", 0.1459, 0.1189, 0.4097], ["C", "2a", 0.2036, 0.8312, 0.2725], ["C", "2a", 0.2046, 0.7437, 0.1354], ["C", "2a", 0.2456, 0, 0.7387], ["C", "2a", 0.2579, 0.9078, 0.6062], ["C", "2a", 0.2879, 0.6486, 0.6087], ["C", "2a", 0.3242, 0.1024, 0.4354], ["C", "2a", 0.344, 0.5866, 0.1432], ["H", "2a", 0.0372, 0.4409, 0.7426], ["H", "2a", 0.019, 0.1369, 0.0854], ["H", "2a", 0.0606, 0.4819, 0.1303], ["H", "2a", 0.1017, 0.2929, 0.4205], ["H", "2a", 0.1429, 0.9238, 0.7605], ["H", "2a", 0.1805, 0.6809, 0.3296], ["H", "2a", 0.184, 0.5548, 0.6161], ["H", "2a", 0.2071, 0.8893, 0.0685], ["H", "2a", 0.2277, 0.3049, 0.9782], ["H", "2a", 0.2332, 0.1885, 0.733], ["H", "2a", 0.3163, 0.5952, 0.518], ["H", "2a", 0.3485, 0.9527, 0.8199], ["H", "2a", 0.3513, 0.4477, 0.216], ["H", "2a", 0.3883, 0.26, 0.4261], ["H", "2a", 0.387, 0.6033, 0.6939], ["H", "2a", 0.4511, 0.6893, 0.176], ["O", "2a", 0.0574, 0.6286, 0.0816], ["O", "2a", 0.076, 0.1921, 0.1757], ["O", "2a", 0.1153, 0.9622, 0.5045], ["O", "2a", 0.3493, 0.9381, 0.3407], ["O", "2a", 0.3798, 0.0295, 0.5685], ["S", "2a", 0.3437, 0.4586, 0.9837]], "relaxed_in": "r²SCAN+rVV10", "starting_structure": "a measured one from the Crystallography Open Database"}, "ground_state": {"method": "r²SCAN+rVV10", "program": "dft", "energy_above_hull_meV_per_atom": 184, "magnetic_order": "none"}, "notes_on_the_results": {"notes": ["Without the coupling, neither edge is a threefold level that lies clear of the other bands, so no split-off energy is given.", "Spins at the valence edge: the band's two branches lie within 1 meV of each other. Near Γ they have no splitting that is linear in k, or one with a coefficient under 0.05 eV Å.", "Spins at the conduction edge: the band's two branches lie within 1 meV of each other. Near the zone-boundary point k = (0, 0, 0.5) they have no splitting that is linear in k, or one with a coefficient under 0.05 eV Å. The fit gives about 0.014, which is too small to be resolved here.", "The remaining notes are on the crystal's structure and ground state.", "Its volume ends 5% smaller than in the measured structure from which it began. The calculation leaves out thermal and zero-point expansion."]}, "run_times": {"this_property": ["r²SCAN single point, 2 runs (62 atoms): 11 s (24 k-points) and 23 s (80 k-points) on 16 vCPUs (AMD EPYC).", "r²SCAN single point with band energies, 2 runs (62 atoms, 24 k-points): 31 s (bands at 60 k-points) and 33 s (bands at 26 k-points) on 16 vCPUs (AMD EPYC).", "r²SCAN+SOC single point with band energies (62 atoms, 24 k-points, with a search for the band edges over many further k-points): 1.7 min on 16 vCPUs (AMD EPYC).", "Together these used 54 vCPU-minutes."]}}